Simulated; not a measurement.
{"formula": "CsBiIn2Br6", "space_group": "R3", "property": "orbital make-up of the electronic states", "method": {"name": "r²SCAN+rVV10, with Löwdin's projections of the states", "program": "our DFT code", "known_error": "In our tests on 61 crystals, our DFT code and VASP agreed within 0.05 eV on a centre and 1 point on a share nine times in ten, but another choice of orbitals often changes a share by 10 to 60% of itself, and typically moves a centre by 0.1 eV, or by 0.3 for an early metal's d and 0.7 for a metal's p."}, "notes": ["Our DFT code projects the states on free atoms' orbitals, made orthogonal by Löwdin's method, and our own script averages over energy, so counts and shares are approximate.", "A shell's centre is the mean energy of the middle 80% of its filled states, over all its element's atoms, and its marks are the means around their 10% and 90% points. Its count includes its share of the bonds, so a formally empty shell has one too.", "Energies are from the valence-band top, and states are counted down to −17 eV. A shell may have gaps between its marks, so its centre is a mean and needn't be a level. Weight in a distant band can pull a mark far out, and the centre too.", "The shares of the highest filled and the lowest empty state are means over any states that are degenerate with them. Those within 0.3 eV can differ, since a flatter band nearby can outweigh that state.", "The rest of the states lies in shells that aren't named, such as most elements' outer s, or in no orbital, as between the atoms. Most metals' empty p shells aren't projected on, so their neighbours' counts and shares take in part of that weight.", "The empty d shell of Cs isn't projected on, so the other atoms' shares take in part of that weight.", "These states are calculated without spin–orbit coupling, which would split Bi 6p, Br 4p, Cs 5p and In 5p.", "The remaining notes are on the crystal's structure and ground state.", "Without spin–orbit coupling, the gap in r²SCAN+rVV10 of a compound of Pb, Bi or Po can be far wider than the real one, as it is in PbTe and Bi₂Te₃.", "With spin–orbit coupling a gap in r²SCAN+rVV10 is usually too narrow, so it needn't be nearer the real one than the gap without."], "structure": {"cell": {"a": 7.888, "c": 22.164}, "sites": [["Cs", "3a", 0, 0, 0], ["Bi", "3a", 0, 0, 0.4806], ["In", "3a", 0, 0, 0.2957], ["In", "3a", 0, 0, 0.8184], ["Br", "9b", -0.0466, 0.2677, 0.5532], ["Br", "9b", 0.005, 0.5826, 0.066]], "relaxed_in": "r²SCAN+rVV10", "starting_structure": "a calculated one from the Alexandria database"}, "values": {"filled_shells": {"Cs 5p": {"electrons_per_atom": 6.0, "centre_eV": -8.69, "lower_mark_eV": -8.7, "upper_mark_eV": -8.7}, "Bi 6s": {"electrons_per_atom": 2.0, "centre_eV": -10.81, "lower_mark_eV": -13.9, "upper_mark_eV": -4.5}, "Bi 6p": {"electrons_per_atom": 2.0, "centre_eV": null, "lower_mark_eV": null, "upper_mark_eV": -3.3}, "In 5s": {"electrons_per_atom": 1.9, "centre_eV": -2.92, "lower_mark_eV": -5.5, "upper_mark_eV": -0.5}, "In 5p": {"electrons_per_atom": 0.9, "centre_eV": null, "lower_mark_eV": null, "upper_mark_eV": -1.8}, "Br 4p": {"electrons_per_atom": 5.4, "centre_eV": -2.97, "lower_mark_eV": -4.7, "upper_mark_eV": -1.9}}, "shares_within_0.3_eV_of_the_valence_band_top_percent": {"In 5s": 46, "Br 4p": 43, "In 5p": 4, "Bi 6p": 3, "Bi 6s": 1, "the rest": 2}, "shares_within_0.3_eV_of_the_conduction_band_bottom_percent": {"Bi 6p": 47, "In 5p": 23, "Br 4p": 18, "the rest": 12}, "shares_of_the_highest_filled_state_percent": {"In 5s": 48, "Br 4p": 44, "Bi 6p": 4, "In 5p": 1, "the rest": 2}, "shares_of_the_lowest_empty_state_percent": {"Bi 6p": 43, "In 5p": 30, "Br 4p": 13, "the rest": 14}}, "ground_state": {"method": "r²SCAN+rVV10", "program": "our DFT code", "energy_above_hull_meV_per_atom": 134, "magnetic_order": "none"}, "notes_on_the_results": {"notes": ["Part of Bi 6p lies far down, among the s bands, which pull its lower mark down to −13.3 eV, and can pull its centre too, which comes out at −5.21 eV, so neither is given as a value.", "Part of In 5p lies far down, among the s bands, which pull its lower mark down to −15.4 eV, and can pull its centre too, which comes out at −5.35 eV, so neither is given as a value.", "The highest energy at which Cs 5p holds most of the states is −8.63 eV, and the next band begins 2.85 eV above that."]}, "run_times": {"this_property": ["Our DFT code, r²SCAN+rVV10 single point with density of states (10 atoms, 4×4×4 k-mesh, 9×9×9 k-mesh for the density of states): 32 s on 16 vCPUs (Intel Xeon)."]}}